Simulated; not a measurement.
{"formula": "K2S2O7", "space_group": "C2/c", "property": "lattice thermal conductivity", "of": {"temperature_K": 300}, "method": {"name": "the phonons' Boltzmann equation with three-phonon, four-phonon and isotope scattering, and wave-like tunnelling between branches, on forces from r²SCAN", "program": "The DFT code, phono3py 4.13 and FourPhonon 1.3, with our own scripts for the force constants", "known_error": "In our tests near 300 K, some in PBEsol, crystals that were too anharmonic for this method or had imaginary modes came out at 0.3 to 4 times the measured value."}, "notes": ["An element's sites are numbered in the order in which the structure lists them.", "Wavevectors q are in the reciprocal axes of the conventional cell.", "The remaining notes are on the crystal's structure and ground state.", "The gap in r²SCAN is typically 20 to 30% too narrow, by our tests."], "caution": "Some of these results are doubtful; see the notes after them.", "structure": {"cell": {"a": 12.314, "b": 7.306, "c": 7.285, "beta": 93.42}, "sites": [["K", "8f", 0.147, 0.148, 0.3564], ["S", "8f", 0.1026, 0.3189, 0.8604], ["O", "4e", 0, 0.5757, 0.25], ["O", "8f", 0.057, 0.2113, 0.0046], ["O", "8f", 0.1523, 0.2054, 0.7246], ["O", "8f", 0.1682, 0.473, 0.9229]], "relaxed_in": "r²SCAN", "starting_structure": "a measured one from the Crystallography Open Database"}, "values": {"conductivity_W_per_m_K": null}, "ground_state": {"method": "r²SCAN", "program": "dft", "energy_above_hull_meV_per_atom": 0, "magnetic_order": "none"}, "notes_on_the_results": {"notes": ["The conductivity isn't settled, since the calculation gives its phonons a mean width of 21.2% of their frequencies, counting none as over 100%, which is too wide for the method, whose limit is 8%. That width may be the method's error, since the crystal has stiff bonds, with phonons up to 1341 cm⁻¹, and where such bonds swing, as in a molecular ion, this method can overstate four-phonon scattering. Without four-phonon scattering, whose calculated rates are unsure once they are so high, the mean width would be 5.3%. The fitted force constants give no imaginary phonon.", "The solution itself came to 0.67 W/(m K), as a mean over directions. That and the figures below may be far off, and count as no values. In our tests, crystals that were too anharmonic mostly came out at 0.4 to 0.9 times their measured conductivities, but CuI at 4 times. The force constants were fitted to the forces in 70 randomly displaced supercells, with Born charges found by perturbation theory with r²SCAN.", "By direction, the solution came to 0.71 W/(m K) along a, 0.62 along b and 0.69 along c.", "The heat capacity is 1.90 MJ/(m³ K). In displacements as large as classical thermal motion's, the cubic forces are 14% of the harmonic ones. The strongest bonds set that figure, which says little of a loosely held atom. Over all the modes, most of which carry little heat, the phonons' widths are on average 21.2% of their frequencies, and would be 5.3% without four-phonon scattering. Four-phonon collisions make 50% of the scattering of those that carry the heat.", "Half of the heat is carried by phonons below 105 cm⁻¹, and nine tenths below 590, in a spectrum that reaches 1341 and whose widest gap runs from 792 to 1043. Half is carried by free paths of over 2.9 nm, in modes that hold 1.3% of the heat capacity. Half is carried by phonons that are faster than 2.0 km/s, and half by those that live longer than 1.3 ps. These medians follow whichever modes still carry the heat, so more scattering can raise them.", "By frequency, in steps of 100 cm⁻¹ from zero, the shares of the heat are 49, 10, 0, 0, 0, 32, 0 and 7%. By branch, counted from the lowest at each wavevector, the first 6 carry 13, 18, 7, 5, 2 and 1%, and the other 60 together 53%.", "These are the 8 modes with the largest shares of the heat on this mesh of 294 wavevectors, each with its number of equivalent wavevectors, its frequency, speed and lifetime, and their joint share: branch 2 at q = (0, 0, 1/7), ×2, 14 cm⁻¹, 2.3 km/s, 13 ps, 3.7%; branch 2 at q = (0, 1/7, 0), ×2, 15 cm⁻¹, 2.3 km/s, 13 ps, 3.6%; branch 45 at q = (0, 1/7, 1/7), ×4, 557 cm⁻¹, 5.2 km/s, 1.9 ps, 2.3%; branch 4 at q = (1/3, 0, 0), ×2, 39 cm⁻¹, 4.3 km/s, 1.3 ps, 2.0%; branch 3 at q = (0, 1/7, 0), ×2, 30 cm⁻¹, 4.5 km/s, 1.8 ps, 2.0%; branch 1 at q = (0, 0, 1/7), ×2, 12 cm⁻¹, 2.4 km/s, 4.7 ps, 1.4%; branch 54 at q = (0, 0, 1/7), ×2, 739 cm⁻¹, 9.4 km/s, 1.1 ps, 1.4%; branch 2 at q = (0, 1/7, 1/7), ×4, 26 cm⁻¹, 2.7 km/s, 1.6 ps, 1.1%. The modes nearest Γ also stand for the longer waves that the mesh misses, so their shares, and those of the lowest frequencies, depend on the mesh. The four-phonon rates are sampled at random, so the lifetime and share of a mode that is scattered mostly that way can be far off.", "It would be 62% higher without four-phonon scattering, 1% higher with one isotope of each element, and the same by relaxation times, which treat every collision as resisting the flow. Tunnelling between modes gives 63% of it, or 0.42 W/(m K), which is left out of the shares of the heat above. Our own correction for the longest sound waves, which phono3py's mesh samples poorly, gives 3% of the conductivity. In grains of 100 nm, whose walls scatter every phonon, it is 0.66 W/(m K), or 99% as much. That includes 0.42 W/(m K) of tunnelling, which was calculated again with the walls' scattering added to the modes' widths. Of the heat in those grains, tunnelling aside, half is carried below 115 cm⁻¹ and nine tenths below 592, and the lowest three branches carry 37%. With tunnelling, the conductivity within such a grain is 0.69 W/(m K) along a, 0.61 along b and 0.67 along c. Tunnelling isn't calculated again for the mean values without four-phonon scattering and with one isotope of each element, but is held at 0.42 W/(m K).", "By the fitted force constants, the lowest optical mode at Γ is 39 cm⁻¹, with 47% of its kinetic energy on O (29% on O4 and 12% on O3), 37% on K and 16% on S; and the lowest mode of the waves that double the cell, at the zone-boundary point q = (1, 0, 0), is 26 cm⁻¹, with 47% of its kinetic energy on K, 42% on O (20% on O3 and 18% on O4) and 11% on S. Under 40 cm⁻¹ the fit can be off by tens of cm⁻¹, and can hide a weak instability. A mode can be low because its atoms are heavy, so these shares needn't show which atom is held most loosely.", "At 300 K its phonons are strongly damped. Heat then also shifts their frequencies, which is left out, and can change the value by a third or more. The widths and the four-phonon share may be too high, and the conductivity too low, since the crystal has stiff bonds, with phonons up to 1341 cm⁻¹, and where such bonds swing, as in a molecular ion, this method can overstate four-phonon scattering.", "A separate calculation of its harmonic spectrum, by frozen waves, found no imaginary mode at its own wavevectors."]}, "run_times": {"this_property": ["Drawing of randomly displaced supercells: 2 s on 4 vCPUs (AMD EPYC).", "r²SCAN single point, 74 runs: from 6 s (66 atoms, 4 k-points) to 25 s (110 atoms, 4 k-points) on 16 vCPUs, summing to 15 min.", "r²SCAN DFPT permittivity and Born charges with their ground state (22 atoms, 36 k-points, further k-points of its own for the field's response): 14 s on 16 vCPUs (AMD EPYC).", "phono3py and FourPhonon, phonon Boltzmann transport with three-phonon scattering and randomly sampled four-phonon processes, after a fit of force constants to given forces (22 atoms, 294 three-phonon q-points): 11 min on 16 vCPUs (Intel Xeon).", "Together these used 6.9 vCPU-hours."]}}